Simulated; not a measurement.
{"formula": "HgInSeCl", "space_group": "P3m1", "property": "effective masses", "method": {"name": "r²SCAN+rVV10 without spin–orbit coupling or phonons, as the bare bands' conductivity masses, averaged over each edge's carriers at 300 K", "program": "The DFT code and BoltzTraP2 26.3.1", "known_error": "In our tests against HSE06 with spin–orbit coupling, r²SCAN's mean masses were 8% off for the electrons of 12 semiconductors and 13% off for the holes of nine, which were mostly too light."}, "notes": ["A carrier's mass is the harmonic mean over directions.", "The distance to the next band is the least at one k-point, among the states within 0.1 eV of the edge.", "Coordinates of k are in the reciprocal axes of the conventional cell.", "The remaining notes are on the crystal's structure and ground state.", "Without spin–orbit coupling, a narrow gap in r²SCAN+rVV10 of a compound of Sb, Te, Hg or Tl can be too wide as well as too narrow."], "structure": {"cell": {"a": 4.017, "c": 9.036}, "sites": [["Hg", "1a", 0, 0, 0], ["In", "1b", "1/3", "2/3", 0.4486], ["Se", "1c", "2/3", "1/3", 0.3152], ["Cl", "1b", "1/3", "2/3", 0.707]], "relaxed_in": "r²SCAN+rVV10", "starting_structure": "a calculated one from the Alexandria database"}, "values": {"electron_mass_mₑ": 0.24, "electron_masses_by_direction_mₑ": {"in the ab plane": 0.23, "along c": 0.29}, "electron_density_of_states_mass_mₑ": 0.24, "effective_density_of_conduction_states_at_300_K_per_cm3": 2.9e+18, "conduction_bottom_at": "A", "distance_to_the_next_conduction_band_eV": 3.03, "hole_mass_mₑ": 0.94, "hole_masses_by_direction_mₑ": {"in the ab plane": 0.85, "along c": 1.2}, "hole_density_of_states_mass_mₑ": 1.4, "effective_density_of_valence_states_at_300_K_per_cm3": 4e+19, "valence_top_at": "near k = (0.33, 0.33, 0.5)", "distance_to_the_next_valence_band_eV": 1.91}, "ground_state": {"method": "r²SCAN+rVV10", "program": "dft", "energy_above_hull_meV_per_atom": 139, "magnetic_order": "none"}, "notes_on_the_results": {"notes": ["The remaining notes are on the crystal's structure and ground state.", "The crystal's relaxation began in space group Cm with 4 atoms in the primitive cell, and ended within 0.03 Å of the higher symmetry of space group P3m1."]}, "run_times": {"this_property": ["r²SCAN+rVV10 single point with band energies, 4 runs (4 atoms, 72 k-points): from 9 s (bands at 1 k-point) to 31 s (bands at 284 k-points) on 4 vCPUs (Intel Xeon), summing to 86 s.", "r²SCAN+rVV10 single point with band energies, 2 runs (4 atoms, 72 k-points, bands at 320 k-points): 10 s each on 16 vCPUs (Intel Xeon).", "BoltzTraP2, band interpolation and Boltzmann transport (4 atoms, 2 bands, 615 irreducible k-points): 6 s on 4 vCPUs (Intel Xeon).", "Together these used 11 vCPU-minutes."]}}